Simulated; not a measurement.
{"series": "Adatoms on Cu(100) under 3% of biaxial tension", "what_changes": "the adatom", "about": "These values are gathered from the members' own records, and the series may have further members that aren't given here. A pair of members is compared in the methods that have both. The methods disagree on it if two put it in opposite orders, each by more than any stated margin, and it's otherwise too close to tell if one is within that margin. Signs are counted likewise. A percentage is null where the mean size is within the margin. Agreement between methods doesn't show that they're right.", "quantities": [{"quantity": "barrier for hopping, in the easiest direction, in eV", "methods_and_checks": ["Plane-wave PAW in the DFT code. Sites and paths were searched on a learned potential that was corrected to each member's first method, and were converged in every semilocal one, while any hybrid's values are single points. A barrier for hopping is the highest saddle on the lowest route that was found from the adatom's lowest site to a copy of it, less that site's energy. On flat faces, mostly of metals, r²SCAN+rVV10's barriers have a median error of 26% against 87 measurements, which misses our mark of 20%. No strained, capped, alloyed or partly covered metal was among them."], "members": [{"member": "Al", "r²SCAN+rVV10": 0.607, "PBEsol": 0.595, "RPBE": 0.529}, {"member": "Ti", "r²SCAN+rVV10": 0.411, "PBEsol": 0.575, "RPBE": 0.468}, {"member": "Mn", "r²SCAN+rVV10": 0.474, "PBEsol": 0.567, "RPBE": 0.469}, {"member": "Co", "r²SCAN+rVV10": 0.692, "PBEsol": 0.829, "RPBE": 0.633}, {"member": "Ni", "r²SCAN+rVV10": 0.748, "PBEsol": 0.946, "RPBE": 0.799}, {"member": "Cu", "r²SCAN+rVV10": 0.687, "PBEsol": 0.695, "RPBE": 0.56}, {"member": "Mo", "r²SCAN+rVV10": 0.485, "PBEsol": 0.639, "RPBE": 0.496}, {"member": "Ru", "note": "Its own record lists a doubt, and the adatom is only metastable on the surface. A rearranged structure has an adsorption energy of -4.60 eV in r²SCAN+rVV10.", "r²SCAN+rVV10": 0.809, "PBEsol": 1.0, "RPBE": 0.837}, {"member": "Ag", "r²SCAN+rVV10": 0.485, "PBEsol": 0.506, "RPBE": 0.373}, {"member": "Ta", "note": "Its own record lists a doubt, and the adatom is only metastable on the surface. A rearranged structure has an adsorption energy of -6.18 eV in r²SCAN+rVV10.", "r²SCAN+rVV10": 0.706, "PBEsol": 0.821, "RPBE": 0.694}, {"member": "W", "note": "Its own record lists a doubt, and the adatom is only metastable on the surface. A rearranged structure has an adsorption energy of -4.93 eV in r²SCAN+rVV10.", "r²SCAN+rVV10": 0.734, "PBEsol": 0.899, "RPBE": 0.702}, {"member": "Ir", "r²SCAN+rVV10": 1.202, "PBEsol": 1.266, "RPBE": 1.152}, {"member": "Pt", "r²SCAN+rVV10": 1.114, "PBEsol": 1.115, "RPBE": 0.981}, {"member": "Au", "r²SCAN+rVV10": 0.66, "PBEsol": 0.676, "RPBE": 0.509}], "agreement": {"margin": 0.02, "all methods": {"on_each_member's_sign": {"agree": 14, "disagree": 0}, "on_each_pair's_order": {"agree": 76, "disagree": 2, "too_close_to_tell": 13}}, "PBEsol against r²SCAN+rVV10": {"on_each_member's_sign": {"agree": 14, "disagree": 0}, "on_each_pair's_order": {"agree": 79, "disagree": 2, "too_close_to_tell": 10}, "mean_difference": 0.0939, "mean_absolute_difference_as_percent_of_the_mean_size": 13.6, "mean_absolute_difference_in_changes_between_members_as_percent_of_their_mean_size": 35.8}, "RPBE against r²SCAN+rVV10": {"on_each_member's_sign": {"agree": 14, "disagree": 0}, "on_each_pair's_order": {"agree": 79, "disagree": 1, "too_close_to_tell": 11}, "mean_difference": -0.0437, "mean_absolute_difference_as_percent_of_the_mean_size": 9.2, "mean_absolute_difference_in_changes_between_members_as_percent_of_their_mean_size": 32.8}}}, {"quantity": "barrier for exchange with a surface atom, in eV", "methods_and_checks": ["Plane-wave PAW in the DFT code. Sites and paths were searched on a learned potential that was corrected to each member's first method, and were converged in every semilocal one, while any hybrid's values are single points. In an exchange the adatom takes a surface atom's place, and that atom becomes the adatom. On flat faces, mostly of metals, r²SCAN+rVV10's barriers have a median error of 26% against 87 measurements, which misses our mark of 20%. No strained, capped, alloyed or partly covered metal was among them."], "members": [{"member": "Al", "r²SCAN+rVV10": 0.468, "PBEsol": 0.431, "RPBE": 0.285}, {"member": "Ti", "r²SCAN+rVV10": 0.521, "PBEsol": 0.396, "RPBE": 0.314}, {"member": "Mn", "r²SCAN+rVV10": 0.661, "PBEsol": 0.574, "RPBE": 0.459}, {"member": "Co", "r²SCAN+rVV10": 0.627, "PBEsol": 0.481, "RPBE": 0.426}, {"member": "Ni", "r²SCAN+rVV10": 0.505, "PBEsol": 0.446, "RPBE": 0.386}, {"member": "Cu", "r²SCAN+rVV10": 0.623, "PBEsol": 0.613, "RPBE": 0.528}, {"member": "Mo", "r²SCAN+rVV10": 0.612, "PBEsol": 0.382, "RPBE": 0.417}, {"member": "Ru", "note": "Its own record lists a doubt, and the adatom is only metastable on the surface. A rearranged structure has an adsorption energy of -4.60 eV in r²SCAN+rVV10.", "r²SCAN+rVV10": 0.481, "PBEsol": 0.409, "RPBE": 0.364}, {"member": "Ag", "r²SCAN+rVV10": 0.821, "PBEsol": 0.814, "RPBE": 0.719}, {"member": "Ta", "note": "Its own record lists a doubt, and the adatom is only metastable on the surface. A rearranged structure has an adsorption energy of -6.18 eV in r²SCAN+rVV10.", "r²SCAN+rVV10": 0.232, "PBEsol": 0.218, "RPBE": 0.14}, {"member": "W", "note": "Its own record lists a doubt, and the adatom is only metastable on the surface. A rearranged structure has an adsorption energy of -4.93 eV in r²SCAN+rVV10.", "r²SCAN+rVV10": 0.332, "PBEsol": 0.211, "RPBE": 0.195}, {"member": "Ir", "r²SCAN+rVV10": 0.388, "PBEsol": 0.365, "RPBE": 0.332}, {"member": "Pt", "r²SCAN+rVV10": 0.51, "PBEsol": 0.491, "RPBE": 0.455}, {"member": "Au", "r²SCAN+rVV10": 0.68, "PBEsol": 0.673, "RPBE": 0.619}], "agreement": {"margin": 0.02, "all methods": {"on_each_member's_sign": {"agree": 14, "disagree": 0}, "on_each_pair's_order": {"agree": 68, "disagree": 10, "too_close_to_tell": 13}}, "PBEsol against r²SCAN+rVV10": {"on_each_member's_sign": {"agree": 14, "disagree": 0}, "on_each_pair's_order": {"agree": 71, "disagree": 6, "too_close_to_tell": 14}, "mean_difference": -0.0684, "mean_absolute_difference_as_percent_of_the_mean_size": 12.8, "mean_absolute_difference_in_changes_between_members_as_percent_of_their_mean_size": 41.8}, "RPBE against r²SCAN+rVV10": {"on_each_member's_sign": {"agree": 14, "disagree": 0}, "on_each_pair's_order": {"agree": 76, "disagree": 5, "too_close_to_tell": 10}, "mean_difference": -0.13, "mean_absolute_difference_as_percent_of_the_mean_size": 24.4, "mean_absolute_difference_in_changes_between_members_as_percent_of_their_mean_size": 38.0}}}, {"quantity": "adsorption energy, in eV", "methods_and_checks": ["Plane-wave PAW in the DFT code. Sites and paths were searched on a learned potential that was corrected to each member's first method, and were converged in every semilocal one, while any hybrid's values are single points. An adsorption energy is from the clean slab and the free atom, and is negative where the atom binds. Against 26 measured adsorption energies of metal atoms, nearly all on metals, r²SCAN+rVV10's median error is 26% (0.53 eV; always guessing the measured median gives 15%), and it binds too strongly in 21. That misses our mark of 10%."], "members": [{"member": "Al", "r²SCAN+rVV10": -3.819, "PBEsol": -3.881, "RPBE": -3.071}, {"member": "Ti", "r²SCAN+rVV10": -3.504, "PBEsol": -4.216, "RPBE": -3.161}, {"member": "Mn", "r²SCAN+rVV10": -2.851, "PBEsol": -3.106, "RPBE": -2.214}, {"member": "Co", "r²SCAN+rVV10": -3.478, "PBEsol": -3.783, "RPBE": -2.689}, {"member": "Ni", "r²SCAN+rVV10": -3.493, "PBEsol": -4.147, "RPBE": -3.003}, {"member": "Cu", "r²SCAN+rVV10": -3.474, "PBEsol": -3.426, "RPBE": -2.551}, {"member": "Mo", "r²SCAN+rVV10": -2.707, "PBEsol": -3.225, "RPBE": -2.229}, {"member": "Ru", "note": "Its own record lists a doubt, and the adatom is only metastable on the surface. A rearranged structure has an adsorption energy of -4.60 eV in r²SCAN+rVV10.", "r²SCAN+rVV10": -3.951, "PBEsol": -4.642, "RPBE": -3.283}, {"member": "Ag", "r²SCAN+rVV10": -2.878, "PBEsol": -2.809, "RPBE": -1.937}, {"member": "Ta", "note": "Its own record lists a doubt, and the adatom is only metastable on the surface. A rearranged structure has an adsorption energy of -6.18 eV in r²SCAN+rVV10.", "r²SCAN+rVV10": -4.697, "PBEsol": -5.41, "RPBE": -3.955}, {"member": "W", "note": "Its own record lists a doubt, and the adatom is only metastable on the surface. A rearranged structure has an adsorption energy of -4.93 eV in r²SCAN+rVV10.", "r²SCAN+rVV10": -3.601, "PBEsol": -4.326, "RPBE": -3.066}, {"member": "Ir", "r²SCAN+rVV10": -5.148, "PBEsol": -5.873, "RPBE": -4.406}, {"member": "Pt", "r²SCAN+rVV10": -5.502, "PBEsol": -5.685, "RPBE": -4.464}, {"member": "Au", "r²SCAN+rVV10": -3.845, "PBEsol": -3.717, "RPBE": -2.725}], "agreement": {"margin": 0.02, "all methods": {"on_each_member's_sign": {"agree": 14, "disagree": 0}, "on_each_pair's_order": {"agree": 74, "disagree": 13, "too_close_to_tell": 4}}, "PBEsol against r²SCAN+rVV10": {"on_each_member's_sign": {"agree": 14, "disagree": 0}, "on_each_pair's_order": {"agree": 75, "disagree": 12, "too_close_to_tell": 4}, "mean_difference": -0.378, "mean_absolute_difference_as_percent_of_the_mean_size": 10.9, "mean_absolute_difference_in_changes_between_members_as_percent_of_their_mean_size": 41.8}, "RPBE against r²SCAN+rVV10": {"on_each_member's_sign": {"agree": 14, "disagree": 0}, "on_each_pair's_order": {"agree": 77, "disagree": 8, "too_close_to_tell": 6}, "mean_difference": 0.728, "mean_absolute_difference_as_percent_of_the_mean_size": 19.3, "mean_absolute_difference_in_changes_between_members_as_percent_of_their_mean_size": 28.5}}}]}